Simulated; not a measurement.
{"formula": "Y2MoO6", "space_group": "P4_2/mnm", "property": "spin–orbit splittings at the band edges", "method": {"name": "r²SCAN with spin–orbit coupling", "program": "dft", "known_error": "In our tests on 11 semiconductors with no atom heavier than tellurium, r²SCAN's split-off energies were typically 5% under the measured ones (in Carrier and Wei, arXiv:cond-mat/0403409), while its gaps are usually too narrow, and its spin splittings have had only one test against measurement (Sakano et al., arXiv:1205.3005)."}, "notes": ["The bands, and so the gap, were made self-consistent with spin–orbit coupling, with no atom moved.", "The crystal has an inversion, which with time reversal keeps every level twofold, so no band's spins are split.", "The remaining notes are on the crystal's structure and ground state.", "The gap in r²SCAN is typically 20 to 30% too narrow, by our tests."], "caution": "The crystal's structure or ground state is in some doubt; see the notes after the results.", "values": {"r²SCAN_gap_without_the_coupling_eV": 2.31, "r²SCAN_gap_with_the_coupling_eV": 2.3, "valence_top_at": "Γ", "conduction_bottom_at": "Γ", "valence_spin_splitting_meV": 0, "valence_spin_splitting_coefficient_α_eV_Å": 0, "conduction_spin_splitting_meV": 0, "conduction_spin_splitting_coefficient_α_eV_Å": 0}, "structure": {"cell": {"a": 4.953, "c": 9.892}, "sites": [["Y", "4e", 0, 0, 0.3319], ["Mo", "2a", 0, 0, 0], ["O", "4f", 0.2741, 0.2741, 0], ["O", "8j", 0.3159, 0.3159, 0.3553]], "relaxed_in": "r²SCAN", "starting_structure": "a calculated one from the Alexandria database"}, "ground_state": {"method": "r²SCAN", "program": "dft", "energy_above_hull_meV_per_atom": 127, "magnetic_order": "none"}, "notes_on_the_results": {"notes": ["Without the coupling, neither edge is a threefold level that lies clear of the other bands, so no split-off energy is given.", "The remaining notes are on the crystal's structure and ground state.", "The crystal lies 127 meV per atom above another structure of this formula, a measured one (COD 1533443) in space group C2/c."]}, "run_times": {"this_property": ["r²SCAN+SOC single point with band energies (18 atoms, 75 k-points, with a search for the band edges over many further k-points): 8 s on 16 vCPUs (AMD EPYC)."]}}